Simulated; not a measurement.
{"what": "The passage of one Sb atom through monolayer 1H-MoS₂ with two neighbouring S vacancies in the upper face.", "series": ["Metals through monolayer 1H-MoS₂ with two neighbouring S vacancies in the upper face (the metal changes)", "Sb through openings in monolayer 1H-MoS₂ (the opening changes)"], "method": "Plane-wave PAW DFT in our DFT code, with a smooth cutoff about 450 eV, Gaussian smearing of 0.01 eV, a dipole correction and a search for lower electronic states at each minimum and top. Structures, and every value that names no other method, are from r²SCAN+rVV10 on Γ alone, at its own lattice constant. The values of HSE06+rVV10, rev-vdW-DF2, RPBE are single points at those structures, and not their own minima or saddles. HSE06's rVV10 has our DFT code's own fitted damping. RPBE has no dispersion. Each value under energies includes the change that r²SCAN+rVV10 gave on a Γ-centred 3×3 k-mesh. The periodic cell is neutral, with one guest, and the sheet free-standing, with no substrate, metal film or field. Energies are static, with no zero-point or thermal terms, and with collinear spin and no spin–orbit coupling.", "search": "The learned potential PET-MAD-S 1.6 proposed the structures: it dropped the atom on up to ten spots of each face (or of one, where they're alike) and put it at 16 random places in the sheet, all within 2.3 Å of the defect's middle, and relaxed 14 ways through, of which 3 had their minima relaxed in DFT. The minima and tops given here were then relaxed in r²SCAN+rVV10, with every atom free and the cell fixed, the tops by a climbing elastic band. The atom was also dropped into the widest channel in r²SCAN+rVV10 itself. The path is the lowest over all those hops, which may be joined through copies by symmetry. Hops that looked far lower than the highest weren't climbed. No path was tried on which the atom stays behind in place of one of the sheet's, so a lower route may exist.", "lab_check": "The barriers are unchecked, as we found no measured one for a metal's passage through a known opening. Against related measurements, mostly on supported sheets or bulk crystals, r²SCAN+rVV10 missed two of our marks. Taking a top under the free atom's energy plus 0.3 eV as passable, it gave 4 of 5 reported outcomes (3 of them inferred with DFT's help), but not the only one that was blocked, Au at bilayer silica. For K on graphene it gave a binding 46% (0.46 eV) stronger, and a height just over 7% lower, than those on graphite, against marks of 25% and 7%. It met our marks on 6 bond lengths in graphene's holes (1.2% off on average; 4 are EXAFS fits of N-doped carbon powders) and on adatoms' sites and magnetism (5 of 6 right, but not Co's site).", "known_errors": "The search can miss a lower path or minimum. A second one, with other random starts and twice the effort, moved 5 of 58 random cases' barriers by over 0.1 eV: one down by 0.4 eV (53%), and four up by 8 to 14%. Another learned potential led DFT to a barrier over 0.1 eV lower in 2 of 27 (by 4 to 5%), and to such a deeper minimum in 1 of 28 (by 7% of its binding). Cells about twice as large moved 10 barriers by 0.05 eV on average (1.5% of their mean, but 45% of the smallest), and their binding energies by up to 7%, though the cases that depend most on the k-mesh weren't among them. In 4 cases VASP, on the same structures, differed by up to 0.02 eV in the barrier (at most 8%) and up to 0.13 eV in the binding energy (29% of that one).", "definitions": "A minimum counts if the guest has pulled none of the sheet's atoms from its place and lies within 3.1 Å of the defect's axis, or else only where no other was found. A landing is the lowest such one that an atom dropped from that side relaxed into, which can lie within the sheet, or at which the proposed paths stopped at over 2.1 Å from the middle on that side, if the way from there has the same top. A barrier is the path's top over that landing, so it leaves out the energy to get away again afterwards. The binding energy is the free atom's and the empty sheet's, less that of the deepest minimum that counts, which needn't lie on the path. A height is over the sheet's middle plane, as that lies about the atom. The solid metal is rhombohedral Sb.", "empty_sheet": {"cell": "Mo27S52", "unstrained_lattice_constant_A": 3.172, "faces_are_alike": false, "widest_straight_channel_radius_to_the_nuclei_A": 1.65, "cell_moment_muB": {"r²SCAN+rVV10": 0.0, "HSE06+rVV10": 0.0, "rev-vdW-DF2": 0.0, "RPBE": 0.0}, "highest_filled_and_lowest_empty_level_from_the_upper_vacuum_eV": {"r²SCAN+rVV10": [-6.02, -4.98], "HSE06+rVV10": [-6.29, -4.82]}, "about": "This is the lowest form that was found from starts near the plain cut. One whose atoms have hopped to other sites could be lower.", "largest_move_as_the_opening_relaxed_A": 0.29}, "free_atom_moment_muB": {"r²SCAN+rVV10": 3.0, "HSE06+rVV10": 3.0, "rev-vdW-DF2": 3.0, "RPBE": 3.0}, "energies": {"barrier_from_above_eV": {"r²SCAN+rVV10": 6.34, "HSE06+rVV10": 6.42, "rev-vdW-DF2": 6.29, "RPBE": 6.06}, "barrier_from_below_eV": {"r²SCAN+rVV10": 3.72, "HSE06+rVV10": 3.42, "rev-vdW-DF2": 3.67, "RPBE": 3.79}, "binding_energy_eV": {"r²SCAN+rVV10": 3.25, "HSE06+rVV10": 3.75, "rev-vdW-DF2": 3.38, "RPBE": 2.38}, "top_over_the_free_atom_eV": {"r²SCAN+rVV10": 3.09, "HSE06+rVV10": 2.68, "rev-vdW-DF2": 2.91, "RPBE": 3.68}, "deepest_minimum_over_the_solid_metal_eV": {"r²SCAN+rVV10": -0.46}, "top_over_the_solid_metal_eV": {"r²SCAN+rVV10": 5.88}, "deepest_minimum_over_an_adatom_on_the_perfect_sheet_eV": {"r²SCAN+rVV10": -2.97, "HSE06+rVV10": -3.44, "rev-vdW-DF2": -2.89, "RPBE": -2.58}, "top_over_an_adatom_on_the_perfect_sheet_eV": {"r²SCAN+rVV10": 3.37, "HSE06+rVV10": 2.98, "rev-vdW-DF2": 3.4, "RPBE": 3.48}}, "agreement": {"barrier_from_above": "The 4 functionals span 0.36 eV (6% of r²SCAN+rVV10's value), and agree on the sign.", "binding_energy": "The 4 functionals span 1.37 eV (42% of r²SCAN+rVV10's value), and agree on the sign.", "top_over_the_free_atom": "The 4 functionals span 1.00 eV (32% of r²SCAN+rVV10's value), and agree on the sign."}, "rates": {"about": "log₁₀ of the passages a second of an atom at the upper landing, by Arrhenius's law with an assumed, and not calculated, attempt frequency of 10¹³ per second. It leaves out getting away on the far side, and the atom's leaving by easier ways.", "at_100_C": {"r²SCAN+rVV10": -72.6, "HSE06+rVV10": -73.7, "rev-vdW-DF2": -72.0, "RPBE": -68.8, "spread_in_decades": 4.9}, "at_400_C": {"r²SCAN+rVV10": -34.5, "HSE06+rVV10": -35.1, "rev-vdW-DF2": -34.1, "RPBE": -32.4, "spread_in_decades": 2.7}}, "landing_from_above": {"height_A": 2.07, "nearest_neighbours_A": {"Mo": [2.72, 2.79, 2.89]}, "guest_hirshfeld_moment_muB": 0.18, "guest_bader_charge_e": 0.13, "largest_move_of_a_sheet_atom_A": 0.21, "cell_moment_muB": {"r²SCAN+rVV10": 1.0, "HSE06+rVV10": 1.0, "rev-vdW-DF2": 1.0, "RPBE": 1.0}, "highest_filled_and_lowest_empty_level_from_the_upper_vacuum_eV": {"r²SCAN+rVV10": [-5.97, -5.59], "HSE06+rVV10": [-6.24, -5.49]}}, "landing_from_below": {"height_A": -3.97, "nearest_neighbours_A": {"S": [2.45]}, "guest_hirshfeld_moment_muB": 1.6, "guest_bader_charge_e": 0.48, "largest_move_of_a_sheet_atom_A": 0.11, "cell_moment_muB": {"r²SCAN+rVV10": 1.0, "HSE06+rVV10": 1.0, "rev-vdW-DF2": 1.0, "RPBE": 1.0}, "highest_filled_and_lowest_empty_level_from_the_upper_vacuum_eV": {"r²SCAN+rVV10": [-5.41, -4.96], "HSE06+rVV10": [-5.71, -4.86]}}, "top_of_the_path": {"height_A": -1.58, "nearest_neighbours_A": {"S": [2.39, 2.39], "Mo": [2.62, 2.93, 3.11]}, "guest_hirshfeld_moment_muB": 0.17, "guest_bader_charge_e": 0.72, "sheet_bonds_opened": ["Mo–S from 2.35 to 4.09 Å", "Mo–S from 2.37 to 3.79 Å", "Mo–S from 2.52 to 3.88 Å"], "sheet_bonds_made": ["Mo–S from 3.68 to 2.27 Å"], "largest_move_of_a_sheet_atom_A": 1.26, "cell_moment_muB": {"r²SCAN+rVV10": 1.0, "HSE06+rVV10": 1.0, "rev-vdW-DF2": 1.0, "RPBE": 1.0}, "highest_filled_and_lowest_empty_level_from_the_upper_vacuum_eV": {"r²SCAN+rVV10": [-5.51, -5.2], "HSE06+rVV10": [-5.77, -5.11]}, "energy_of_bending_the_sheet_alone_eV": 6.67}, "path": {"about": "From above to below, in r²SCAN+rVV10, without the finer mesh. Energies count from the landing from above, and the images' include the smearing's entropy.", "steps": [{"minimum_eV": 0.0, "height_A": 2.07, "nearest_neighbours_A": {"Mo": [2.72, 2.79, 2.89]}}, {"hop": "climbed", "top_eV": 6.32, "images_height_A": [2.07, 1.3, 0.63, -0.17, -0.81, -1.58, -2.88, -3.56, -3.57], "images_eV": [0.0, 2.79, 4.34, 5.23, 5.76, 6.32, 4.15, 3.62, 3.01], "images_cell_moment_muB": [1.0, 1.0, 1.0, 1.0, 1.0, 1.0, 1.0, 1.0, 1.0]}, {"minimum_eV": 3.01, "height_A": -3.57, "nearest_neighbours_A": {"S": [2.51, 2.52]}}, {"hop": "not climbed, as it looked far lower than the highest"}, {"minimum_eV": 2.63, "height_A": -3.97, "nearest_neighbours_A": {"S": [2.45]}}], "crosses_this_far_from_the_axis_A": 1.3, "higher_paths_tops_eV": [6.53, 7.23]}, "structures": {"about": "Cartesian positions in Å, from r²SCAN+rVV10, of the guest and of 24 of the sheet's atoms about its way.", "cell": [[14.276, 8.242, 0.0], [-14.276, 8.242, 0.0], [0.0, 0.0, 17.0]], "empty": ["Mo 2.29 -0.49 -0.14", "S 3.82 -1.36 1.50", "S 3.97 -1.36 -1.61", "S -3.85 1.38 1.53", "S -3.96 1.39 -1.58", "Mo -0.72 -0.41 -0.17", "S 0.77 -1.40 -1.71", "Mo -2.32 2.27 -0.09", "S -0.82 1.36 -1.71", "S -2.33 4.05 1.52", "S -2.41 4.12 -1.60", "Mo 0.72 2.22 -0.14", "S 2.13 1.23 1.49", "S 2.38 1.37 -1.64", "Mo -0.80 5.00 -0.04", "S 0.73 3.99 1.50", "S 0.81 4.11 -1.61", "Mo -2.32 -3.16 -0.01", "S -0.73 -4.03 1.53", "S -0.78 -4.13 -1.58", "Mo 0.80 -3.15 -0.09", "Mo -3.89 -0.43 -0.01", "S -2.17 -1.25 1.49", "S -2.34 -1.35 -1.62"], "landing_from_above": ["Sb -0.65 1.16 2.05", "Mo 2.31 -0.48 -0.09", "S 3.86 -1.37 1.52", "S 3.95 -1.35 -1.59", "S -3.92 1.36 1.57", "S -3.95 1.38 -1.53", "Mo -0.73 -0.54 -0.07", "S 0.81 -1.38 -1.67", "Mo -2.35 2.30 0.01", "S -0.80 1.34 -1.55", "S -2.35 4.11 1.58", "S -2.39 4.12 -1.55", "Mo 0.79 2.28 -0.06", "S 2.31 1.30 1.52", "S 2.40 1.36 -1.60", "Mo -0.79 5.02 0.01", "S 0.79 4.09 1.54", "S 0.80 4.13 -1.57", "Mo -2.36 -3.20 -0.04", "S -0.75 -4.05 1.51", "S -0.77 -4.13 -1.61", "Mo 0.79 -3.16 -0.09", "Mo -3.94 -0.47 0.01", "S -2.31 -1.40 1.52", "S -2.39 -1.37 -1.60"], "landing_from_below": ["Sb -0.89 1.37 -4.05", "Mo 2.31 -0.45 -0.16", "S 3.82 -1.35 1.49", "S 3.98 -1.36 -1.62", "S -3.87 1.37 1.55", "S -3.99 1.39 -1.58", "Mo -0.76 -0.49 -0.15", "S 0.78 -1.39 -1.70", "Mo -2.37 2.27 -0.09", "S -0.81 1.35 -1.60", "S -2.34 4.04 1.52", "S -2.40 4.12 -1.60", "Mo 0.80 2.23 -0.15", "S 2.19 1.25 1.50", "S 2.42 1.39 -1.66", "Mo -0.79 5.00 -0.03", "S 0.75 3.99 1.49", "S 0.82 4.13 -1.61", "Mo -2.34 -3.17 -0.01", "S -0.74 -4.03 1.54", "S -0.78 -4.13 -1.58", "Mo 0.79 -3.14 -0.09", "Mo -3.90 -0.43 -0.01", "S -2.21 -1.29 1.52", "S -2.35 -1.37 -1.63"], "top_of_the_path": ["Sb -1.31 0.00 -1.70", "Mo 2.43 -0.23 -0.15", "S 3.85 -1.23 1.52", "S 4.02 -1.36 -1.58", "S -3.79 1.37 1.30", "S -4.11 1.43 -1.79", "Mo -0.20 -0.82 0.53", "S 0.96 -1.44 -1.52", "Mo -2.39 2.39 -0.39", "S -0.57 2.22 -2.17", "S -2.32 3.98 1.41", "S -2.43 4.35 -1.68", "Mo 0.90 2.17 -0.21", "S 1.03 0.68 1.71", "S 2.52 1.47 -1.76", "Mo -0.77 5.04 -0.03", "S 0.81 3.92 1.45", "S 0.88 4.25 -1.61", "Mo -2.39 -3.28 -0.07", "S -0.79 -4.06 1.58", "S -0.76 -4.22 -1.57", "Mo 0.79 -3.26 -0.05", "Mo -4.01 -0.45 -0.22", "S -2.33 -1.35 1.37", "S -2.86 -1.80 -1.99"]}, "run_times": ["relaxation with r²SCAN+rVV10 in our DFT code (3 atoms): 6 s on 8 vCPUs (AMD EPYC).", "starting structures, relaxed by the learned potential PET-MAD-S 1.6 (79 atoms): 52 s on 4 vCPUs (AMD EPYC).", "r²SCAN+rVV10 relaxations in our DFT code, with searches for lower electronic states, 29 runs (79 to 80 atoms): 93 to 1,133 s each on 16 vCPUs (AMD EPYC, Intel Xeon).", "a search for resting places and paths, by the learned potential PET-MAD-S 1.6 (80 atoms): 1,574 s on 8 vCPUs (Intel Xeon).", "r²SCAN+rVV10 climbing elastic band in our DFT code, with a search for lower electronic states at its top, 4 runs (80 atoms): 1,309 to 2,550 s each on 16 vCPUs (AMD EPYC, Intel Xeon).", "single points in our DFT code, with searches for lower electronic states, by r²SCAN+rVV10, rev-vdW-DF2, RPBE, 5 runs (1 to 80 atoms): 48 to 715 s each on 16 vCPUs (AMD EPYC).", "HSE06+rVV10 single point in our DFT code, started from r²SCAN+rVV10's, with searches for lower electronic states, 5 runs (1 to 80 atoms): 15 to 41 s each on one H200.", "single points in our DFT code, with searches for lower electronic states, by r²SCAN+rVV10 (79 atoms): 184 s on 16 vCPUs (AMD EPYC).", "r²SCAN+rVV10 relaxation of the solid metal in our DFT code (2 atoms): 16 s on 8 vCPUs (AMD EPYC)."]}